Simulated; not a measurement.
{"formula": "MgAu7", "space_group": "Fm-3m", "property": "orbital make-up of the electronic states", "method": {"name": "r²SCAN, with Löwdin's projections of the states", "program": "our DFT code", "known_error": "In our tests on 61 crystals, our DFT code and VASP agreed within 0.05 eV on a centre and 1 point on a share nine times in ten, but another choice of orbitals often changes a share by 10 to 60% of itself, and typically moves a centre by 0.1 eV, or by 0.3 for an early metal's d and 0.7 for a metal's p."}, "notes": ["Our DFT code projects the states on free atoms' orbitals, made orthogonal by Löwdin's method, and our own script averages over energy, so counts and shares are approximate.", "A shell's centre is the mean energy of the middle 80% of its filled states, over all its element's atoms, and its marks are the means around their 10% and 90% points. Its count includes its share of the bonds, so a formally empty shell has one too.", "Energies are from the Fermi level, and states are counted down to −12 eV. A shell may have gaps between its marks, so its centre is a mean and needn't be a level. Weight in a distant band can pull a mark far out, and the centre too.", "Densities of states are of both spins, and are converged to about 5%, except beside narrow peaks and in dips. Those at the Fermi level are averaged over about 0.1 eV, so beside a steep edge they take in its tail.", "These states are calculated without spin–orbit coupling, which would split Au 5d."], "caution": "Some of these results are doubtful; see the notes after them.", "values": {"filled_shells": {"Au 5d": {"electrons_per_atom": 9.8, "centre_eV": -4.54, "lower_mark_eV": -6.5, "upper_mark_eV": -2.5}}, "states_at_the_fermi_level_per_eV_per_atom": 0.32, "mean_states_per_eV_per_atom_in_ranges_from_the_fermi_level": {"−1.5 to 0 eV": 0.29, "−0.3 to 0 eV": 0.31, "0 to 0.3 eV": 0.32, "0 to 1.5 eV": 0.28}, "shares_at_the_fermi_level_percent": {"Au 5d": 27, "the rest": 73}, "states_at_the_fermi_level_per_eV_per_atom_of_its_element": {"Au 5d": 0.1}}, "structure": {"cell": {"a": 8.235}, "sites": [["Mg", "4a", 0, 0, 0], ["Au", "4b", 0.5, 0.5, 0.5], ["Au", "24d", 0, 0.25, 0.25]], "relaxed_in": "r²SCAN", "starting_structure": "a calculated one from the Alexandria database"}, "ground_state": {"method": "r²SCAN", "program": "our DFT code", "energy_above_hull_meV_per_atom": 31, "magnetic_order": "none"}, "notes_on_the_results": {"notes": ["Within 1.5 eV of the Fermi level the density of states, per eV and atom and averaged over about 0.1 eV, is highest (0.33) at −1.00 eV. Within 1.5 eV of the Fermi level it is lowest (0.22) at −0.70 eV.", "The rest of the states lies in shells that aren't named, such as most elements' outer s, or in no orbital, as between the atoms. At the Fermi level it is so large that the named shells are a poor description. Most metals' empty p shells aren't projected on, so their neighbours' counts and shares take in part of that weight.", "The remaining notes are on the crystal's structure and ground state.", "Another structure of this formula, one built by analogy with a form of MnAu₇, in space group I4/mmm, lies 28 meV per atom below the crystal."]}, "run_times": {"this_property": ["Our DFT code, r²SCAN single point with density of states (8 atoms, 8×8×8 k-mesh, 14×14×14 k-mesh for the density of states): 27 s on 4 vCPUs (AMD EPYC)."]}}